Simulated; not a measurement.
{"formula": "Sc6IrCu5", "space_group": "Cmmm", "property": "plasma frequency and Fermi velocity", "method": {"name": "r²SCAN", "program": "The DFT code and BoltzTraP2 26.3.1", "known_error": "In our tests on 28 metals, its plasma frequencies missed the measured ones by 13% in the median and were mostly too high, most of all in the magnets Fe and FeSn, at 1.7 and 2.6 times the measured."}, "notes": ["BoltzTraP2 interpolated the bands from 8700 irreducible k-points. The sums over the Fermi surface are at 300 K, without spin–orbit coupling. The plasma frequency is Drude's, unscreened. All electrons are taken to have one mean free path λ, which isn't calculated. Correlations that make electrons heavier are left out."], "values": {"plasma_frequency_eV": 4.24, "rms_fermi_velocity_1e5_m_per_s": 4.13, "resistivity_times_mean_free_path_1e-16_ohm_m2": 12.1, "lowest_plasma_frequency_eV": 3.8, "highest_plasma_frequency_eV": 4.77, "resistivity_times_mean_free_path_along_best_axis_1e-16_ohm_m2": 10.1, "resistivity_times_mean_free_path_along_worst_axis_1e-16_ohm_m2": 14.4}, "structure": {"cell": {"a": 4.578, "b": 13.769, "c": 6.438}, "sites": [["Sc", "4k", 0, 0, 0.2471], ["Sc", "8n", 0, 0.3346, 0.2488], ["Ir", "2b", 0.5, 0, 0], ["Cu", "2c", 0.5, 0, 0.5], ["Cu", "4i", 0, 0.1657, 0], ["Cu", "4j", 0, 0.1638, 0.5]], "relaxed_in": "r²SCAN", "starting_structure": "a calculated one from the Alexandria database"}, "ground_state": {"method": "r²SCAN", "program": "dft", "energy_above_hull_meV_per_atom": 3, "magnetic_order": "none"}, "notes_on_the_results": {"notes": ["The plasma frequency is 4.77 eV along c, 4.08 along a and 3.80 along b, with a root mean square of 4.24. On their own k-mesh, these sums have 0.68 states per eV and atom at the Fermi level.", "The resistivity times λ is 10.1 × 10⁻¹⁶ Ω m² along c, 12.5 along a and 14.4 along b, with a harmonic mean of 12.1."]}, "run_times": {"this_property": ["r²SCAN single point with band energies, 24 runs (12 atoms, 216 k-points): from 9 s (bands at 80 k-points) to 40 s (bands at 870 k-points) on 16 vCPUs (AMD EPYC), summing to 11 min.", "BoltzTraP2, band interpolation and Boltzmann transport, 4 runs (12 atoms, 9 bands): from 4 s (80 irreducible k-points) to 12 s (1,197 irreducible k-points) on 4 vCPUs (AMD EPYC), summing to 25 s.", "BoltzTraP2, band interpolation and Boltzmann transport, 2 runs (12 atoms, 9 bands): 33 s (3,210 irreducible k-points) and 5.3 min (8,700 irreducible k-points) on 32 vCPUs.", "Together these used 6.1 vCPU-hours."]}}